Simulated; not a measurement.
{"formula": "BaCoSi2", "space_group": "R-3m", "property": "optical response and colour of a metal", "method": {"name": "r²SCAN", "program": "dft", "known_error": "In our tests on 21 metals, its reflectance near 633 nm missed the measured one by 4 percentage points in the median, but by 19 to 28 in copper, TiN and AuAl₂, and in an earlier test by 38 in VN."}, "notes": ["The spectrum is that of independent particles, without local fields or spin–orbit coupling. The free electrons' damping isn't calculated, but taken as 0.1 eV. The transitions between bands are smeared by 0.1 eV, and their lifetimes, which would smooth peaks and dips, are left out.", "A reflectance is a flat surface's at normal incidence, and the colour is that of its mirror reflection in daylight. They and ε are means over polarisations. The film is free-standing and has that mean ε, and the sunlight is AM1.5G. The sphere is far smaller than the wavelength, and a value for a range is a mean over photon energy.", "These are the figures of the magnetic order that is given, and can change much with that order. The plasma energy and colour can be far off if the moments are false.", "The lowest plasmon is taken as the first energy at which ε₁ rises through zero with an ε₂ under 2, or under 5 if that zero is sharp. The strongest peak of energy loss can lie far higher. Over 8 eV ε₁ often grazes zero, so the plasmon can be many eV wide, and another zero could have counted. Its energy hasn't been tested against measurement.", "The remaining notes are on the crystal's structure and ground state.", "r²SCAN puts the magnetic metals Cr, Fe and Co too low in energy beside many of their compounds, so one that has been made can seem unstable, most of all where that element is among its competing phases.", "r²SCAN can give a metal moments that are too large, or that the real one lacks, and can choose the wrong order."], "values": {"unscreened_plasma_energy_of_free_electrons_eV": 3.56, "least_unscreened_plasma_energy_over_polarisations_eV": 2.01, "polarisation_of_plasmon_and_onset": "across c", "lowest_plasmon_eV": 12.39, "interband_onset_eV": null, "reflectance_percent": {"450 nm": 32, "550 nm": 37, "633 nm": 41, "650 nm": 43}, "permittivity_at_633_nm": {"ε1": -0.8, "ε2": 8.5}, "interband_ε2": {"0.5 eV": 35, "0.75 eV": 44, "1 eV": 22, "1.25 eV": 18, "1.5 eV": 18, "2 eV": 8.2, "3 eV": 7.3, "5 eV": 7.8}, "plasmonic_quality_−ε1/ε2_at_633_nm": 0.09, "colour_CIELAB": {"L*": 67, "a*": 2, "b*": 6, "C*": 6}, "sunlight_absorbed_by_an_opaque_piece_percent": 51, "daylight_through_a_10_nm_film_percent": 48, "width_of_hyperbolic_range_eV": 0.0, "absorption_of_a_small_sphere_in_water_um2_per_um3": {"400 to 700 nm": 21, "700 to 1350 nm": 8.6}, "mean_interband_ε2_from_800_to_2500_nm": 28}, "structure": {"cell": {"a": 3.933, "c": 18.134}, "sites": [["Ba", "3a", 0, 0, 0], ["Co", "3b", 0, 0, 0.5], ["Si", "6c", 0, 0, 0.1974]], "relaxed_in": "r²SCAN", "starting_structure": "a calculated one from the Alexandria database"}, "ground_state": {"method": "r²SCAN", "program": "dft", "energy_above_hull_meV_per_atom": 88, "magnetic_order": "antiferromagnetic"}, "notes_on_the_results": {"notes": ["The free electrons' plasma energy is 3.56 eV (4.1 across c and 2.0 along c). The plasmon is given for light polarised across c, where the crystal conducts best. That polarisation's ε₁ first rises through zero at 2.44 eV, but with an ε₂ of 8.3 that is too damped to count as a plasmon. The lowest zero that is sharp, or has little loss, is the plasmon at 12.39 eV.", "Up to 8 eV, the mean ε₂ of the transitions between bands has local peaks of 50 at 0.7 eV and 9.1 at 5.6 eV. For light polarised across c, the ε₂ of the transitions between bands is already over 1 at 0.3 eV, the lowest energy that is looked at, so no onset is given. A clear window, in which it stays under 1 just above the plasmon, is looked for only where the plasmon lies under 5 eV.", "At 633 nm, by axis, ε is −3.1 + 10i across c and 3.7 + 5.3i along c. Depending on the polarisation, it reflects 50% across c and 25% along c, a contrast of 25 points.", "The absorption of a small sphere of it in water has no strong, clear peak between 0.5 and 5 eV, but rises to 46 μm² per μm³ by 5 eV. The sphere's plasmon needs ε₁ near −3.5 and a small ε₂.", "From 1.25 eV to 2.44 eV, ε₁ is negative for one polarisation and positive for another, and that is the widest of several such stretches. But to count as hyperbolic it has to be larger in size than ε₂ in both, and no such range is 0.05 eV wide. Within that stretch it comes nearest at 1.80 eV, where ε is −6.4 + 11i across c and 3.2 + 5.5i along c.", "The remaining notes are on the crystal's structure and ground state.", "Another structure of this formula, one from Alexandria in space group Pmmn, lies 44 meV per atom below the crystal."]}, "run_times": {"this_property": ["r²SCAN single point with independent-particle optics (8 atoms, 675 k-points, 103 bands, k·p interpolation between the k-points, spin-polarised): 76 s on 16 vCPUs (Intel Xeon)."]}}